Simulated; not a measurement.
{"series": "Guests making the same hops into vacancies of amorphous Cu₅₀Ta₅₀, in which only the guest changes", "guest": "Na", "host": "amorphous Cu₅₀Ta₅₀", "what": "One Na atom on a site of Cu or Ta, hopping into a vacancy of that site's element beside it. A real glass needn't diffuse by vacancies, which can close up, above all when it's warm.", "method": "Plane-wave PAW DFT in our DFT code, in neutral cells at the host's own lattice, with a Gaussian smearing of 0.1 eV and no vibrational terms. r²SCAN relaxed the atoms to about 0.025 eV/Å, and ran climbing-image elastic bands to 0.06, at the one k-point (¼, ¼, ¼) and without the program's default test that a top has only one unstable direction. Its energies are single points with a search for lower electronic states, on a shifted 2×2×2 mesh, with a smooth cutoff centred on 510 eV, and are extrapolated to no smearing. PBEsol and RPBE have the same structures, scaled to the host's volume in that functional, with no relaxation or search of their own, so a very low barrier can come out negative. They start from r²SCAN's state, or for a foreign guest from V to Ni afresh, with a moment on it.", "search": "The learned potential PET-MAD-S 1.6 tried 24 random vacancies, each with up to three of its nearest like atoms. 12 stayed open at both ends of a hop with a barrier, and each took its easiest such hop. r²SCAN ran 10 of them for the host's own atom, and these are among those that it confirmed. So they aren't a fair sample of all its sites, and probably favour that atom over a guest. A guest starts from that atom's band. The potential also relaxed three bowed paths for it, and r²SCAN ran the lowest that went another way, if that was about as low. Other neighbours' hops, and the vacancy's way back round the guest, weren't tried.", "definitions": "The substitution energy is that of exchanging a host atom for the guest, with both elements as reservoirs. It and the binding count from any lower state to which the host relaxed once its atom was put back (host_settled_by_eV). A vacancy's formation energy is against its own element too. The binding is positive where the guest makes the vacancy cheaper to form. The barrier is the path's top over its start. The activation over the host's own atom is the guest's barrier, less that atom's on the same hop and less the binding. An element's reference is its crystal, relaxed in each functional: body-centred cubic Na; face-centred cubic Cu; body-centred cubic Ta. A rate is (kT/h) exp(−barrier/kT), with that prefactor assumed, for a guest that is already at the start. It ignores the hop back, and so is no rate of diffusion. Neighbours lie within 0.45 Å of the sum of the two covalent radii. Charges and volumes are Bader's, and are null where the program warned of unstable basins at or beside the guest, and for Be, whose charges proved erratic. Moments are Hirshfeld's, and in a host that is otherwise no magnet a small one on the cell alone may be an artefact. atoms_near lists those within 3.6 Å of the guest, by their x, y and z from it in Å. band is at the one k-point, and gives each image's distance of the guest from its start in Å, and its energy in eV. Of the other bands, an unfinished one was usually stopped as too high, so its top is no saddle, and one to no well ends under 0.05 eV below its top. band's_warnings are the program's own codes. estimated_change_at_a_relaxed_volume_eV comes from the pressures and the bulk modulus, and isn't included in any value.", "lab_check": "This missed its check. In 14 cases in glasses of metals alone, changes between guests in the main method's mean activation over the host's own atom were set against those in measured activation energies of diffusion (Hahn et al., 1987; Dörner and Mehrer, 1991; Sharma et al., 1994; Faupel et al., 2003). They were off by a mean of 0.28 eV, or 99% of their measured size, and 3 of the 6 over 0.3 eV had the right sign. No barrier, binding, substitution energy or vacancy's energy was checked by itself.", "known_errors": "Sites differ, and one guest's barriers in one host scatter by a median 60% of their mean. A missed path leaves a barrier too high. Twice as many bowed paths from another seed moved 48 barriers by a mean of 0.000 eV (0.0% of their mean size). Going from the one k-point to the mesh moved 1309 barriers of voids and vacancies by a mean of 0.05 eV (5% of their mean size), and a 3×3×3 mesh then moved 16 voids' barriers by a mean of 0.02 eV (1% of their mean size). VASP's r²SCAN, on the same structures, differed from 23 barriers by a mean of 0.005 eV (0.5% of their mean size). The test of a top's order left 13 voids' barriers unchanged, 12 of them in metallic glasses. Three more, in trial cells of nitrides, gave no comparison, as the repeat found a lower start. No larger cell was tried.", "the_host": {"cells": "3 periodic cells with no surface, chosen from four or five for a low energy and no strong Bragg peak, though so small a cell can be partly ordered or demixed. Learned potentials quenched them from the melt (NEP89, under 1 GPa, at about 2 K/ps; PET-MAD-S 1.6 at about 50 K/ps). The learned PET-MAD-S 1.6 annealed each briefly and kept whichever of 550 or more local disturbances, swaps of unlike atoms among them, lowered it, and r²SCAN relaxed it to about zero stress. Such a glass can still settle further, and a deposited film can be more porous, less pure or crystalline.", "atoms_in_a_cell": {"Cu": 50, "Ta": 50}, "in_r²SCAN_without_spin": {"density_g_cm3": 13.54, "one_cell's_rough_bulk_modulus_GPa": 190, "states_at_the_Fermi_level_per_eV_and_atom": 0.66}}, "over_the_hops": {"on_Cu_sites": {"substitution_energy_eV": {"count": 2, "mean": {"r²SCAN": 2.64, "PBEsol": 2.7, "RPBE": 2.58}, "r²SCAN's_range": [2.58, 2.7], "r²SCAN's_standard_error": 0.06, "methods'_agreement_beyond_0.05_eV": {"on_each_member's_sign": {"agree": 2, "disagree": 0}, "on_each_pair's_order": {"agree": 1, "disagree": 0}}}, "binding_to_the_vacancy_eV": {"count": 2, "mean": {"r²SCAN": 0.43, "PBEsol": 0.4, "RPBE": 0.43}, "r²SCAN's_range": [-0.07, 0.93], "r²SCAN's_standard_error": 0.5, "methods'_agreement_beyond_0.05_eV": {"on_each_member's_sign": {"agree": 1, "disagree": 0, "too_close_to_tell": 1}, "on_each_pair's_order": {"agree": 1, "disagree": 0}}}, "barrier_eV": {"count": 1, "mean": {"r²SCAN": 0.48, "PBEsol": 0.46, "RPBE": 0.37}, "methods'_agreement_beyond_0.05_eV": {"on_each_member's_sign": {"agree": 1, "disagree": 0}}}, "activation_over_the_host's_own_atom_eV": {"count": 1, "mean": {"r²SCAN": -0.58, "PBEsol": -0.54, "RPBE": -0.56}, "methods'_agreement_beyond_0.05_eV": {"on_each_member's_sign": {"agree": 1, "disagree": 0}}}}, "on_Ta_sites": {"substitution_energy_eV": {"count": 2, "mean": {"r²SCAN": 2.61, "PBEsol": 2.66, "RPBE": 2.51}, "r²SCAN's_range": [2.17, 3.04], "r²SCAN's_standard_error": 0.44, "methods'_agreement_beyond_0.05_eV": {"on_each_member's_sign": {"agree": 2, "disagree": 0}, "on_each_pair's_order": {"agree": 1, "disagree": 0}}}, "binding_to_the_vacancy_eV": null, "barrier_eV": null, "activation_over_the_host's_own_atom_eV": null}}, "hops": [{"hop": 1, "cell": 1, "between_sites_of": "Cu", "no_barrier": "From both sites the guest relaxed to within 1 Å of one place, so it makes no hop between them.", "substitution_energy_eV": {"r²SCAN": 2.7, "PBEsol": 2.77, "RPBE": 2.61}, "binding_to_the_vacancy_eV": {"r²SCAN": 0.93, "PBEsol": 0.89, "RPBE": 0.89}, "barrier_of_the_host's_own_atom_eV": {"r²SCAN": 0.41, "PBEsol": 0.36, "RPBE": 0.22}, "vacancy's_formation_energy_with_no_guest_eV": {"r²SCAN": 1.81, "PBEsol": 1.83, "RPBE": 1.63}, "in_r²SCAN": {"with_no_vacancy": {"distance_from_the_site_Å": 0.2, "neighbours": {"Cu": {"count": 5, "shortest_Å": 2.46, "mean_Å": 2.68}, "Ta": {"count": 8, "shortest_Å": 2.81, "mean_Å": 3.05}}, "charge_e": 0.71, "volume_Å³": 6.8, "moment_μB": 0.0}, "at_the_start": {"neighbours": {"Cu": {"count": 4, "shortest_Å": 2.79, "mean_Å": 3.07}, "Ta": {"count": 10, "shortest_Å": 2.86, "mean_Å": 3.2}}, "charge_e": 0.74, "volume_Å³": 7.7, "moment_μB": 0.0, "atoms_near": "Cu -1.16 1.30 -2.17; Ta -2.83 0.36 0.18; Ta 1.81 -1.41 -1.76; Ta 1.70 -1.50 1.80; Cu -1.25 2.63 -0.21; Ta -1.26 1.48 2.23; Ta 2.60 1.27 0.88; Ta -1.27 -1.41 -2.40; Cu 0.69 2.94 1.22; Cu 0.98 0.87 -3.03; Ta 0.13 -3.32 -0.51; Ta 1.14 2.95 -1.40"}}}, {"hop": 2, "cell": 1, "between_sites_of": "Ta", "no_barrier": "From both sites the guest relaxed to within 1 Å of one place, so it makes no hop between them.", "no_binding": "The guest's places with and without the vacancy are 1.4 Å apart, so the difference between two sites might count as binding.", "doubts": ["At the start, the guest lies over 1 Å from its place in the hop of the host's own atom."], "substitution_energy_eV": {"r²SCAN": 3.04, "PBEsol": 3.07, "RPBE": 2.93}, "barrier_of_the_host's_own_atom_eV": {"r²SCAN": 0.62, "PBEsol": 0.58, "RPBE": 0.61}, "vacancy's_formation_energy_with_no_guest_eV": {"r²SCAN": 2.24, "PBEsol": 2.27, "RPBE": 2.0}, "in_r²SCAN": {"with_no_vacancy": {"distance_from_the_site_Å": 0.1, "neighbours": {"Cu": {"count": 4, "shortest_Å": 2.66, "mean_Å": 2.73}, "Ta": {"count": 10, "shortest_Å": 2.63, "mean_Å": 3.09}}, "charge_e": 0.72, "volume_Å³": 6.9, "moment_μB": 0.0}, "at_the_start": {"neighbours": {"Cu": {"count": 7, "shortest_Å": 2.62, "mean_Å": 3.04}, "Ta": {"count": 8, "shortest_Å": 3.0, "mean_Å": 3.37}}, "charge_e": 0.77, "volume_Å³": 8.1, "moment_μB": 0.0, "atoms_near": "Cu 0.58 0.21 -2.55; Cu 1.79 -1.05 1.68; Cu -0.25 0.23 2.68; Ta -2.35 1.59 0.97; Ta -1.96 1.54 -1.67; Ta 2.69 -1.25 -0.87; Cu 0.65 2.47 -1.97; Ta 0.56 -3.18 0.19; Cu -0.39 -2.18 2.39; Cu -2.45 -0.72 2.24; Cu -1.57 -2.73 -1.33; Ta -3.31 -0.85 -0.70"}}}, {"hop": 3, "cell": 2, "between_sites_of": "Ta", "no_barrier": "From both sites the guest relaxed to within 1 Å of one place, so it makes no hop between them.", "no_binding": "The guest's places with and without the vacancy are 2.3 Å apart, so the difference between two sites would count as binding.", "doubts": ["At the start, the guest lies over 1 Å from its place in the hop of the host's own atom."], "substitution_energy_eV": {"r²SCAN": 2.17, "PBEsol": 2.24, "RPBE": 2.09}, "barrier_of_the_host's_own_atom_eV": {"r²SCAN": 0.22, "PBEsol": 0.18, "RPBE": 0.2}, "vacancy's_formation_energy_with_no_guest_eV": {"r²SCAN": 2.41, "PBEsol": 2.34, "RPBE": 2.19}, "in_r²SCAN": {"with_no_vacancy": {"distance_from_the_site_Å": 0.4, "neighbours": {"Cu": {"count": 7, "shortest_Å": 2.45, "mean_Å": 2.82}, "Ta": {"count": 7, "shortest_Å": 2.89, "mean_Å": 3.17}}, "charge_e": 0.73, "volume_Å³": 7.2, "moment_μB": 0.0}, "at_the_start": {"neighbours": {"Cu": {"count": 5, "shortest_Å": 2.51, "mean_Å": 2.74}, "Ta": {"count": 8, "shortest_Å": 3.01, "mean_Å": 3.3}}, "charge_e": 0.75, "volume_Å³": 7.7, "moment_μB": 0.0, "atoms_near": "Cu -0.36 2.38 0.71; Cu 2.02 -1.31 0.85; Cu 1.88 1.33 1.34; Cu -0.84 1.96 -1.62; Ta -0.58 -2.52 1.54; Ta -0.94 -0.40 -2.84; Ta -2.18 -2.00 -0.85; Ta 0.60 -2.79 -1.25; Cu 1.03 -0.62 3.06; Ta -3.14 0.75 -0.67; Ta -3.04 -0.94 1.51; Ta 1.72 2.99 -0.97"}}}, {"hop": 4, "cell": 3, "between_sites_of": "Cu", "barrier_eV": {"r²SCAN": 0.48, "PBEsol": 0.46, "RPBE": 0.37}, "end_over_start_eV": {"r²SCAN": 0.07, "PBEsol": 0.08, "RPBE": -0.04}, "substitution_energy_eV": {"r²SCAN": 2.58, "PBEsol": 2.63, "RPBE": 2.56}, "binding_to_the_vacancy_eV": {"r²SCAN": -0.07, "PBEsol": -0.09, "RPBE": -0.03}, "activation_over_the_host's_own_atom_eV": {"r²SCAN": -0.58, "PBEsol": -0.54, "RPBE": -0.56}, "barrier_of_the_host's_own_atom_eV": {"r²SCAN": 1.14, "PBEsol": 1.1, "RPBE": 0.97}, "vacancy's_formation_energy_with_no_guest_eV": {"r²SCAN": 0.45, "PBEsol": 0.48, "RPBE": 0.47}, "log10_of_the_hop's_rate_per_s": {"100 °C": {"r²SCAN": 6.4, "PBEsol": 6.7, "RPBE": 7.8, "spread": 1.4}, "400 °C": {"r²SCAN": 9.5, "PBEsol": 9.7, "RPBE": 10.3, "spread": 0.8}}, "in_r²SCAN": {"with_no_vacancy": {"distance_from_the_site_Å": 0.4, "neighbours": {"Cu": {"count": 7, "shortest_Å": 2.54, "mean_Å": 2.79}, "Ta": {"count": 6, "shortest_Å": 2.71, "mean_Å": 2.98}}, "charge_e": 0.71, "volume_Å³": 6.8, "moment_μB": 0.0}, "at_the_start": {"neighbours": {"Cu": {"count": 7, "shortest_Å": 2.46, "mean_Å": 2.8}, "Ta": {"count": 6, "shortest_Å": 2.75, "mean_Å": 2.97}}, "charge_e": 0.71, "volume_Å³": 6.8, "moment_μB": 0.0, "atoms_near": "Cu 1.65 1.20 1.37; Cu 1.59 1.62 -1.22; Cu -0.54 0.27 -2.51; Cu -1.05 -2.32 0.74; Ta 1.87 -1.71 1.08; Ta -2.64 -0.44 -0.81; Ta -1.87 0.10 2.09; Ta -0.83 2.61 -1.00; Cu 0.52 -0.47 2.86; Ta 1.53 -1.32 -2.22; Cu -0.89 -2.50 -1.69; Cu -2.50 1.93 0.70; Ta 3.54 -0.01 -0.35"}, "at_the_top": {"neighbours": {"Cu": {"count": 6, "shortest_Å": 2.47, "mean_Å": 2.85}, "Ta": {"count": 8, "shortest_Å": 2.58, "mean_Å": 3.12}}, "charge_e": 0.71, "volume_Å³": 6.9, "moment_μB": 0.0, "atoms_near": "Cu -1.51 -1.43 1.33; Cu -0.84 1.55 -1.75; Cu -1.63 -1.45 -1.22; Ta 1.57 0.53 -1.98; Ta 1.56 -0.44 2.01; Ta -2.84 0.81 -0.22; Ta -1.39 0.96 2.45; Cu 1.19 2.83 -0.51; Cu 1.07 2.31 1.96; Ta 2.95 -1.46 -0.36; Cu -0.52 -0.60 -3.24; Ta 3.14 1.28 0.43; Ta -1.27 3.27 0.29"}, "moving_most_across_the_top": "the guest", "at_the_end": {"neighbours": {"Cu": {"count": 5, "shortest_Å": 2.39, "mean_Å": 2.81}, "Ta": {"count": 6, "shortest_Å": 2.73, "mean_Å": 2.91}}, "charge_e": 0.7, "volume_Å³": 7.0, "moment_μB": 0.0}, "jump_Å": 2.97, "neighbours_left_behind": 8, "other_atoms_that_moved_over_1_Å": ["Ta 1.2"], "band": [[0.0, 0.0], [0.3, 0.1], [0.6, 0.34], [0.8, 0.45], [1.5, 0.54], [2.0, 0.45], [2.6, 0.26], [3.0, 0.19]], "moved_with_spin": false, "rise_in_the_cell's_pressure_from_start_to_top_GPa": 0.23, "estimated_change_at_a_relaxed_volume_eV": {"barrier": 0.0}}}], "run_times": ["r²SCAN relaxations and elastic bands in our DFT code, for a hop into a vacancy, 3 runs (99 atoms): 32 to 36 s each on one H200.", "searches for lower electronic states, and single points in r²SCAN, PBEsol and RPBE, in our DFT code, 6 runs (99 to 100 atoms): 49 to 163 s each on one H200.", "a search for paths on the learned potential PET-MAD-S 1.6, 4 runs (99 atoms): 57 to 907 s each on 4 vCPUs (AMD EPYC, Intel Xeon).", "r²SCAN relaxations and elastic bands in our DFT code, for a hop into a vacancy, 5 runs (99 atoms): 18 to 66 s each on one H100.", "searches for lower electronic states, and single points in r²SCAN, PBEsol and RPBE, in our DFT code, 9 runs (99 to 100 atoms): 58 to 151 s each on one H100.", "r²SCAN relaxations in our DFT code, of a guest on the host's site, 4 runs (100 atoms): 257 to 1,099 s each on 8 vCPUs (AMD EPYC, Intel Xeon).", "r²SCAN relaxation of an element's crystal in our DFT code, 3 runs (1 atoms): 8 to 11 s each on 8 vCPUs (AMD EPYC).", "PBEsol relaxation of an element's crystal in our DFT code, 3 runs (1 atoms): 6 to 8 s each on 8 vCPUs (AMD EPYC).", "RPBE relaxation of an element's crystal in our DFT code, 3 runs (1 atoms): 7 to 9 s each on 8 vCPUs (AMD EPYC)."]}